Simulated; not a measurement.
{"material": "amorphous Ta₀.₉Al₀.₁O₂.₄ on GaAs", "family": "amorphous insulators on silicon, germanium and other cubic channels", "design": {"channel": "GaAs", "host": "Ta", "guest": "Al", "share": 0.1, "nitrogen": 0}, "what": "one cell of amorphous Ta₀.₉Al₀.₁O₂.₄", "formula": "Al3Ta27O72", "method": "Quenched from the melt with the learned potential PET-MAD, which also gave the vibrations, and relaxed with its cell in r²SCAN (our DFT code). The gap with vibrations is from one snapshot, so its difference from the gap at rest is noisy. A gap is at Γ. It passes over one filled level for every 20 anions, and up to as many empty ones that are spread over fewer than ten atoms. The optical permittivity is from r²SCAN in VASP.", "check_against_measurements": {"summary": "This method failed its check, against internal photoemission from one group on 12 channels and photoemission from seven groups on silicon. Between channels, a change in the insulator's conduction edge over the channel's valence edge was 0.68 eV off (root mean square), where 0.5 was allowed and predicting no change gives 0.70. A change of insulator was 0.69 eV off for electrons, against 0.64, and 0.87 for holes, against 0.92. Without silica, both were about twice as far off as predicting no change. Against internal photoemission, the conduction edges of insulators other than silica lay 0.5 eV too low on silicon, on average, and 0.5 eV too high on germanium. Barriers for holes were 0.7 eV too high on average, and Al₂O₃'s and HfO₂'s on silicon 0.9 to 2.3 eV too high. Nine of the alloy channels weren't compared, SiGe among them. The channel's gap, which the barrier for electrons subtracts, is unchecked, as are the density, the permittivity and the bonds.", "properties": {}}, "caveats": ["By our own rule, a cell is partly crystallised if its cations' strongest Bragg peak is over half a perfect crystal's. Glassy ones have 0.15 to 0.4 of it, and some lie between.", "The hybrid's gaps of these glasses can miss those of real films by about 2 eV either way. Silica's is 9.9 eV against a measured 8.9 (Afanas'ev and Stesmans, 2000)."], "quench_ps": 13.8, "partly_crystallised": false, "density_g_cm3": 6.702, "optical_permittivity_zz": 3.918, "gap_ev": {"r2scan": 4.165, "hse06": 5.235, "dielectric_dependent_pbe0": 6.053, "dielectric_dependent_pbe0_with_vibrations": 5.676}, "cations": {"Al": {"anions_around": 4.333, "median_bond_angstrom": 1.781}, "Ta": {"anions_around": 5.63, "median_bond_angstrom": 1.961}}, "largest_force_left_ev_angstrom": 0.027, "structure_from_learned_potential": {"lattice_angstrom": [[11.425, 0.0, 0.0], [0.0, 11.425, 0.0], [0.0, 0.0, 11.425]], "sites_fractional": [["O", 0.0531, 0.5545, 0.1778], ["Ta", 0.579, 0.4987, 0.4549], ["Ta", 0.2767, 0.9052, 0.7401], ["O", 0.1017, 0.2221, 0.2844], ["Ta", 0.3447, 0.0272, 0.9947], ["O", 0.9273, 0.0608, 0.1788], ["O", 0.5261, 0.6805, 0.9623], ["Ta", 0.6501, 0.0883, 0.1007], ["O", 0.36, 0.8687, 0.0254], ["O", 0.9353, 0.4587, 0.0024], ["Ta", 0.9334, 0.216, 0.2256], ["O", 0.2424, 0.5684, 0.6013], ["O", 0.6402, 0.6385, 0.3984], ["O", 0.0825, 0.0486, 0.4434], ["O", 0.9258, 0.8458, 0.7738], ["Ta", 0.0735, 0.558, 0.0136], ["O", 0.7532, 0.8681, 0.2976], ["O", 0.6067, 0.0313, 0.2469], ["Ta", 0.3301, 0.8794, 0.4571], ["O", 0.172, 0.4495, 0.9441], ["O", 0.3153, 0.2223, 0.2747], ["Ta", 0.6446, 0.9588, 0.4023], ["O", 0.5563, 0.7509, 0.2101], ["O", 0.8496, 0.255, 0.8826], ["O", 0.276, 0.9855, 0.5991], ["O", 0.3534, 0.7813, 0.6031], ["O", 0.0465, 0.26, 0.0863], ["O", 0.3547, 0.6403, 0.1204], ["O", 0.2894, 0.3626, 0.7097], ["O", 0.6908, 0.5479, 0.1751], ["Ta", 0.1974, 0.3158, 0.8342], ["O", 0.4502, 0.3545, 0.4462], ["Ta", 0.3134, 0.4046, 0.5368], ["O", 0.4541, 0.536, 0.3128], ["O", 0.7852, 0.6829, 0.6696], ["O", 0.2925, 0.0094, 0.3605], ["O", 0.2758, 0.2385, 0.9672], ["Ta", 0.3851, 0.6421, 0.6926], ["O", 0.4918, 0.9342, 0.4536], ["Ta", 0.8993, 0.8896, 0.1627], ["O", 0.2281, 0.0742, 0.1056], ["O", 0.0402, 0.3511, 0.7927], ["O", 0.5255, 0.3421, 0.1924], ["O", 0.7587, 0.9685, 0.068], ["O", 0.1678, 0.926, 0.87], ["Ta", 0.2033, 0.2407, 0.1261], ["Ta", 0.7075, 0.7046, 0.2461], ["O", 0.9921, 0.8641, 0.2922], ["O", 0.0809, 0.5953, 0.4203], ["Ta", 0.641, 0.6873, 0.8511], ["Ta", 0.0457, 0.8053, 0.8758], ["O", 0.7522, 0.9748, 0.7091], ["Ta", 0.7753, 0.9859, 0.8703], ["O", 0.706, 0.0885, 0.4726], ["O", 0.6937, 0.3754, 0.0187], ["Ta", 0.9699, 0.1949, 0.7818], ["O", 0.2745, 0.3957, 0.1498], ["O", 0.6994, 0.8461, 0.5189], ["Ta", 0.9615, 0.5257, 0.3279], ["O", 0.1792, 0.6982, 0.9735], ["O", 0.8318, 0.4259, 0.7405], ["O", 0.8982, 0.4635, 0.475], ["O", 0.16, 0.8218, 0.4749], ["O", 0.6688, 0.0963, 0.9202], ["Ta", 0.2037, 0.1426, 0.3994], ["Ta", 0.8119, 0.4124, 0.9127], ["O", 0.2518, 0.4368, 0.3911], ["O", 0.5498, 0.6638, 0.7159], ["Al", 0.0234, 0.8998, 0.4415], ["O", 0.8756, 0.3869, 0.2359], ["Ta", 0.8408, 0.5284, 0.6196], ["Ta", 0.8277, 0.8428, 0.62], ["O", 0.8949, 0.1932, 0.3793], ["Al", 0.8564, 0.1162, 0.5057], ["Ta", 0.1078, 0.675, 0.5667], ["Ta", 0.6903, 0.3869, 0.1923], ["O", 0.3478, 0.5835, 0.8417], ["O", 0.3601, 0.0264, 0.8301], ["O", 0.9265, 0.053, 0.8664], ["O", 0.9603, 0.7729, 0.5344], ["Ta", 0.3525, 0.7035, 0.9722], ["O", 0.1491, 0.7715, 0.7186], ["O", 0.8585, 0.6409, 0.3236], ["Ta", 0.3823, 0.3832, 0.2738], ["O", 0.9839, 0.6514, 0.9064], ["O", 0.6802, 0.4851, 0.5799], ["O", 0.0014, 0.5827, 0.649], ["O", 0.8154, 0.7468, 0.1247], ["Al", 0.4282, 0.6759, 0.2497], ["O", 0.3534, 0.7602, 0.3508], ["O", 0.6672, 0.3969, 0.3594], ["O", 0.7334, 0.5638, 0.8874], ["O", 0.9, 0.9685, 0.5202], ["O", 0.1359, 0.1623, 0.7943], ["O", 0.7476, 0.2118, 0.1627], ["O", 0.9905, 0.8665, 0.0245], ["O", 0.3781, 0.7907, 0.8111], ["O", 0.4464, 0.5217, 0.5785], ["O", 0.7125, 0.8289, 0.8859], ["O", 0.4837, 0.0876, 0.0545], ["O", 0.246, 0.2449, 0.5203], ["O", 0.9095, 0.1825, 0.6337]]}, "structure_after_r2scan": {"lattice_angstrom": [[11.492, -0.287, 0.247], [-0.287, 11.741, -0.305], [0.247, -0.305, 11.255]], "sites_fractional": [["O", 0.0471, 0.5645, 0.1728], ["Ta", 0.5779, 0.5039, 0.4559], ["Ta", 0.2862, 0.9042, 0.7418], ["O", 0.1027, 0.21, 0.2815], ["Ta", 0.3503, 0.0062, 0.0006], ["O", 0.9161, 0.0602, 0.1927], ["O", 0.5207, 0.6829, 0.946], ["Ta", 0.6503, 0.0749, 0.1126], ["O", 0.36, 0.8565, 0.0393], ["O", 0.9202, 0.4742, 0.9923], ["Ta", 0.9343, 0.215, 0.2322], ["O", 0.2381, 0.5786, 0.5957], ["O", 0.6397, 0.6395, 0.3997], ["O", 0.0904, 0.0445, 0.4427], ["O", 0.9326, 0.8594, 0.7798], ["Ta", 0.0627, 0.572, 0.0071], ["O", 0.7556, 0.8601, 0.3011], ["O", 0.6144, 0.0197, 0.262], ["Ta", 0.3333, 0.8862, 0.453], ["O", 0.1621, 0.4656, 0.9444], ["O", 0.3153, 0.2232, 0.2632], ["Ta", 0.6518, 0.9502, 0.4138], ["O", 0.5673, 0.7299, 0.2008], ["O", 0.8268, 0.2567, 0.8691], ["O", 0.284, 0.9854, 0.6055], ["O", 0.351, 0.7876, 0.5993], ["O", 0.044, 0.2589, 0.0902], ["O", 0.3524, 0.6345, 0.1162], ["O", 0.275, 0.376, 0.7041], ["O", 0.7068, 0.5366, 0.178], ["Ta", 0.1863, 0.327, 0.8347], ["O", 0.4444, 0.3608, 0.4399], ["Ta", 0.3059, 0.4098, 0.534], ["O", 0.4523, 0.5366, 0.3083], ["O", 0.784, 0.6879, 0.6779], ["O", 0.3058, 0.0132, 0.3612], ["O", 0.2652, 0.2649, 0.9608], ["Ta", 0.3807, 0.6526, 0.6865], ["O", 0.4969, 0.9339, 0.4661], ["Ta", 0.8964, 0.8903, 0.1708], ["O", 0.2323, 0.083, 0.0885], ["O", 0.0262, 0.3498, 0.8102], ["O", 0.5275, 0.3383, 0.1898], ["O", 0.7572, 0.957, 0.0764], ["O", 0.1841, 0.9264, 0.8847], ["Ta", 0.2026, 0.2439, 0.1208], ["Ta", 0.7135, 0.6924, 0.2423], ["O", 0.9958, 0.8675, 0.2898], ["O", 0.0797, 0.5966, 0.4145], ["Ta", 0.6445, 0.6788, 0.8348], ["Ta", 0.048, 0.8114, 0.8754], ["O", 0.76, 0.9682, 0.7211], ["Ta", 0.7845, 0.9715, 0.8856], ["O", 0.7153, 0.0802, 0.4838], ["O", 0.6901, 0.3704, 0.0169], ["Ta", 0.9628, 0.1923, 0.79], ["O", 0.275, 0.3953, 0.1535], ["O", 0.7005, 0.8414, 0.5274], ["Ta", 0.9564, 0.529, 0.3214], ["O", 0.1761, 0.7041, 0.9736], ["O", 0.8374, 0.4232, 0.7254], ["O", 0.8927, 0.4686, 0.4721], ["O", 0.1643, 0.8248, 0.4688], ["O", 0.6735, 0.0748, 0.9328], ["Ta", 0.2091, 0.141, 0.3903], ["Ta", 0.8036, 0.4125, 0.9003], ["O", 0.2453, 0.4325, 0.3905], ["O", 0.5457, 0.6744, 0.7042], ["Al", 0.0293, 0.8983, 0.4423], ["O", 0.8789, 0.3822, 0.2377], ["Ta", 0.8371, 0.5325, 0.6185], ["Ta", 0.829, 0.8442, 0.6232], ["O", 0.8997, 0.201, 0.3914], ["Al", 0.8662, 0.1093, 0.5071], ["Ta", 0.1097, 0.6811, 0.5601], ["Ta", 0.6935, 0.377, 0.1889], ["O", 0.3386, 0.586, 0.8307], ["O", 0.3821, 0.0172, 0.8369], ["O", 0.924, 0.0644, 0.8876], ["O", 0.9668, 0.7786, 0.5376], ["Ta", 0.3506, 0.6984, 0.971], ["O", 0.1483, 0.7815, 0.7178], ["O", 0.8601, 0.6424, 0.3284], ["Ta", 0.3848, 0.3834, 0.2709], ["O", 0.9802, 0.6641, 0.9002], ["O", 0.6734, 0.497, 0.5832], ["O", 0.9965, 0.5962, 0.6441], ["O", 0.8276, 0.7406, 0.1245], ["Al", 0.4304, 0.6693, 0.2446], ["O", 0.3641, 0.7664, 0.3439], ["O", 0.664, 0.4006, 0.3594], ["O", 0.709, 0.5441, 0.868], ["O", 0.9017, 0.9644, 0.5172], ["O", 0.13, 0.1738, 0.7899], ["O", 0.7451, 0.208, 0.1672], ["O", 0.9875, 0.879, 0.0246], ["O", 0.3747, 0.7887, 0.8108], ["O", 0.4388, 0.5268, 0.573], ["O", 0.7203, 0.8135, 0.8883], ["O", 0.4857, 0.0692, 0.0712], ["O", 0.2457, 0.2458, 0.5132], ["O", 0.9172, 0.1727, 0.638]]}, "run_times": ["r²SCAN and HSE06 on the channel's crystal in our DFT code (8 atoms): 46 s on 16 vCPUs (Intel Xeon).", "melt, quench and vibrations of the glass with PET-MAD, 6 runs (102 atoms): 797 to 1,451 s each on 4 vCPUs (AMD EPYC, Intel Xeon).", "r²SCAN relaxation of the glass in our DFT code, 6 runs (102 atoms): 92 to 294 s each on 16 vCPUs (AMD EPYC).", "levels of the glass in our DFT code, once with HSE06 and twice with dielectric-dependent PBE0, 6 runs (102 atoms): 207 to 438 s each on 16 vCPUs (AMD EPYC, Intel Xeon).", "melt and quench of the insulator on the channel with PET-MAD, 10 runs (229 atoms): 661 to 1,435 s each on 16 vCPUs (AMD EPYC, Intel Xeon).", "r²SCAN relaxation of the stack in our DFT code, 10 runs (229 atoms): 190 to 694 s each on 16 vCPUs (AMD EPYC, Intel Xeon)."]}